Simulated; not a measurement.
{"material": "amorphous Al₆₇Hf₃₃ oxide", "nominal_atomic_percent": {"Al": 25.14, "Hf": 12.38, "O": 62.48}, "how_its_cells_were_made": "The learned potential PET-MAD-S 1.6 cooled 6 melts of about 100 atoms (starting temperature 3900 to 4400 K) at 87 to 97 K/ps, with its pressure corrected to DFT's, to 45% of their starting temperature, and then to 300 K in a few ps. VASP, in r²SCAN+rVV10 without spin, then relaxed each glass's atoms and volume at 0 K. Springs kept the hot anions from pairing. So fast a quench leaves more disorder than a real glass has, and the composition may really crystallise or unmix.", "cell": "Number 3 of 6. One cell's values scatter about the glass's.", "atoms_in_the_cell": {"Al": 26, "Hf": 13, "O": 65}, "structure": {"method": "A learned potential's quench, last relaxed in r²SCAN+rVV10 by our DFT code.", "cubic_cell_side_angstrom": 10.623, "positions_angstrom": {"Al": [[9.87, 0.24, 1.79], [3.9, 3.57, 10.47], [4.81, 0.48, 5.3], [5.23, 4.86, 2.45], [8.55, 8.54, 10.48], [3.43, 6.25, 0.6], [6.96, 2.21, 6.92], [9.41, 6.85, 8.21], [0.16, 1.31, 9.71], [2.14, 1.56, 1.43], [4.19, 4.93, 5.19], [7.13, 7.46, 3.32], [9.93, 6.35, 1.04], [6.22, 2.67, 4.23], [4.1, 0.66, 9.55], [8.96, 4.35, 6.53], [6.11, 10.52, 2.37], [8.76, 9.56, 3.75], [0.9, 7.9, 6.5], [6.86, 6.57, 0.56], [9.99, 6.28, 4.11], [0.58, 2.73, 7.26], [3.26, 9.22, 1.83], [6.75, 2.75, 1.02], [8.02, 7.16, 5.91], [8.78, 3.87, 2.52]], "Hf": [[4.81, 8.52, 9.89], [9.44, 1.63, 4.83], [9.35, 10.24, 7.32], [2.11, 6.65, 3.33], [3.6, 3.06, 7.19], [1.0, 5.13, 9.08], [1.34, 3.25, 4.09], [1.51, 9.97, 4.22], [8.72, 3.68, 9.61], [5.94, 5.53, 8.45], [4.6, 7.84, 6.16], [2.33, 10.45, 7.4], [7.45, 0.53, 9.82]], "O": [[10.43, 3.55, 5.89], [7.58, 6.56, 7.58], [9.47, 8.01, 6.81], [6.83, 2.54, 9.83], [10.25, 4.92, 10.61], [7.71, 2.66, 5.31], [9.69, 7.32, 9.89], [2.42, 0.07, 2.25], [2.99, 3.66, 5.26], [3.61, 6.51, 4.88], [7.07, 3.32, 2.79], [9.11, 1.62, 9.57], [3.19, 9.79, 9.23], [5.36, 2.13, 5.99], [4.95, 4.93, 6.73], [4.59, 3.81, 8.89], [3.28, 1.86, 0.01], [2.81, 8.55, 3.38], [2.65, 4.91, 10.4], [4.99, 7.4, 8.1], [0.69, 9.73, 6.21], [6.32, 6.25, 2.26], [3.17, 7.97, 0.54], [5.33, 9.61, 5.99], [0.88, 6.83, 1.78], [9.29, 5.52, 2.62], [3.64, 5.71, 2.26], [0.89, 5.2, 4.02], [5.16, 3.72, 1.09], [0.4, 2.97, 9.06], [5.04, 6.31, 10.42], [8.45, 9.48, 8.92], [5.57, 10.39, 9.62], [9.97, 3.03, 3.41], [7.09, 9.22, 3.06], [5.6, 0.99, 3.75], [6.75, 8.15, 10.34], [8.49, 3.29, 0.92], [2.7, 8.42, 6.69], [9.87, 1.5, 6.89], [6.65, 1.01, 1.17], [1.98, 4.18, 7.66], [1.95, 1.79, 6.88], [8.88, 5.65, 5.4], [0.73, 7.51, 4.75], [9.67, 5.01, 8.08], [0.79, 6.81, 7.93], [7.59, 3.74, 7.6], [4.9, 9.58, 1.48], [8.76, 10.3, 5.36], [0.49, 1.16, 0.82], [8.75, 7.73, 4.15], [8.75, 0.72, 3.08], [5.23, 4.17, 4.04], [10.47, 9.62, 2.97], [2.24, 2.97, 2.39], [8.39, 7.35, 1.3], [0.62, 0.03, 8.61], [3.98, 1.21, 7.93], [3.1, 0.15, 5.28], [8.82, 10.11, 0.63], [6.43, 7.22, 5.04], [7.34, 5.29, 10.0], [7.45, 0.75, 7.66], [0.8, 1.24, 4.36]]}}, "density": {"method": "The volume that VASP's r²SCAN+rVV10 gave after the learned potential's quench.", "known_error": "It was 4% from the measured density (root mean square) in 45 oxide glasses and dense films.", "g_per_cm3": 5.63}, "thermal_conductivity": {"method": "Calculated by the harmonic theory of Allen and Feldman, in r²SCAN+rVV10 without spin, by our plane-wave PAW DFT code. That relaxed the cell's atoms again at its volume, to 0.003 eV/Å, and found its force constants by perturbation theory, at 500 eV and Γ. They were interpolated to 4×4×4 wavevectors, with the long-ranged forces of the Born charges. A mode's diffusivity sums its couplings to the others by the heat flux, and we gave that sum's delta function a Gaussian's standard deviation of 1.3 meV, which is four spacings of the lower half of the modes. The modes have Bose–Einstein statistics, and the structure is frozen at every temperature. Anharmonicity, the long free paths of sound waves, any electrons' heat and a film's interfaces are left out.", "known_error": "It usually reads low, and it failed its check on films. For about 55 bulk oxide glasses at room temperature, it gave a median 0.8 of the measured value, and 0.65 to 1.1 for eight in ten. About a quarter of those were measured as diffusivities, which we multiplied by our own heat capacities. For 19 oxide and nitride films the median was 0.8 too, but that range was 0.5 to 1.6, and it predicted the changes between one laboratory's films no better than assuming none. In–Zn and In–Ga–Zn oxides read 0.45 to 0.75, and no oxide of Hf or Zr could be checked. Other temperatures are nearly unchecked, and the cold values can be much lower still, as Si₃N₄'s was at 100 K.", "at_300_k_w_per_m_k": 0.946, "along_x_y_and_z_at_300_k_w_per_m_k": [0.895, 0.97, 0.972], "by_temperature_w_per_m_k": {"100 K": 0.381, "150 K": 0.579, "200 K": 0.737, "250 K": 0.856, "300 K": 0.946, "400 K": 1.06, "500 K": 1.13, "600 K": 1.17}}, "dielectric_response": {"method": "Perturbation theory in r²SCAN+rVV10 by our DFT code, on a shifted 2×2×2 mesh, with the ions' part from the harmonic modes at Γ. One soft mode can dominate that part in a cell.", "known_error": "These weren't themselves checked against measurements. In 356 oxide cells both constants were a median 2% above those of a method in VASP, whose static constant erred by about 25% against measured oxides. That one was 1.6 to 1.8 times too high for five of nine films with much La or Zr, and only 0.4 to 0.6 of the four highest measured constants, those of Nb₂O₅, SrTa₂O₆, LaLuO₃ and a bismuth borate.", "electronic_dielectric_constant": 3.36, "static_dielectric_constant": 12.5, "mean_born_charges_e": {"Al": 2.86, "Hf": 4.69, "O": -2.08}}, "run_times": ["r²SCAN+rVV10 relaxation, perturbation theory with a field and Allen–Feldman sums in our DFT code (104 atoms): 596 s on 16 vCPUs (AMD EPYC)."]}